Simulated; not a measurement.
{"formula": "MgFe4(PO4)4", "space_group": "P-1", "property": "effective masses", "method": {"name": "r²SCAN+U without spin–orbit coupling or phonons, as the bare bands' conductivity masses, averaged over each edge's carriers at 300 K", "program": "The DFT code and BoltzTraP2 26.3.1"}, "notes": ["A carrier's mass is the harmonic mean over directions.", "The distance to the next band is the least at one k-point, among the states within 0.1 eV of the edge.", "The moments are held in their order, which a real crystal may have lost at 300 K. Another order, even of nearly the same energy, can halve or double a heavy mass.", "Values are capped at 50 mₑ. A heavier mass is only rough, and the interpolation's noise can make it far too light.", "These masses can depend strongly on the U, and with the same U two codes differed by a quarter in one of our tests. Real carriers in such a crystal may hop as small polarons, which are left out.", "Coordinates of k are in the reciprocal axes of the conventional cell.", "The remaining notes are on the crystal's structure and ground state.", "In our tests on oxides, the gap in r²SCAN with a U missed measured ones by 0.5 eV on average, and was about as often too wide as too narrow.", "r²SCAN+U can choose the wrong magnetic order, or give one to a crystal that really has none."], "caution": "Some of these results are doubtful; see the notes after them.", "structure": {"cell": {"a": 4.813, "b": 5.899, "c": 10.027, "alpha": 89.83, "beta": 92.9, "gamma": 90.48}, "sites": [["Mg", "1a", 0, 0, 0], ["Fe", "2i", 0.0336, 0.2556, 0.2912], ["Fe", "2i", 0.4772, 0.2542, 0.7634], ["P", "2i", 0.0885, 0.7538, 0.4086], ["P", "2i", 0.4084, 0.7525, 0.9023], ["O", "2i", 0.1869, 0.7522, 0.5561], ["O", "2i", 0.2159, 0.5459, 0.3348], ["O", "2i", 0.219, 0.9603, 0.3342], ["O", "2i", 0.2236, 0.2479, 0.605], ["O", "2i", 0.2419, 0.9593, 0.8381], ["O", "2i", 0.2765, 0.2283, 0.1098], ["O", "2i", 0.2718, 0.5558, 0.8231], ["O", "2i", 0.3201, 0.7577, 0.0475]], "relaxed_in": "r²SCAN+U (U = 2.5 eV on Fe)", "starting_structure": "a calculated one from the Materials Project"}, "values": {"electron_mass_mₑ": "over 50", "electron_masses_by_direction_mₑ": {"at 5° from the normal to the ac plane": 39, "at 6° from a": "over 50", "along c": "over 50"}, "electron_density_of_states_mass_mₑ": 27, "effective_density_of_conduction_states_at_300_K_per_cm3": 3.5e+21, "conduction_bottom_at": "zone-boundary point k = (0.5, 0, −0.5)", "distance_to_the_next_conduction_band_of_its_spin_eV": 0.1, "hole_mass_mₑ": 26, "hole_masses_by_direction_mₑ": {"along b": 8.9, "along a": "over 50", "normal to the ab plane": "over 50"}, "hole_density_of_states_mass_mₑ": 21, "effective_density_of_valence_states_at_300_K_per_cm3": 2.4e+21, "valence_top_at": "zone-boundary point k = (0, 0.5, 0)", "distance_to_the_next_valence_band_of_its_spin_eV": 1.28}, "ground_state": {"method": "r²SCAN+U", "program": "dft", "energy_above_hull_meV_per_atom": 45, "magnetic_order": "antiferromagnetic"}, "notes_on_the_results": {"notes": ["Electrons, whose edge lies at the zone-boundary point k = (0.5, 0, −0.5): 38.9 mₑ at 5° from the normal to the ac plane, 230 at 6° from a and 3000 along c, with a harmonic mean of 99. Their density-of-states mass, with all bands and valleys, is 26.9 mₑ. At the edge's own wavevector, the next band of its spin lies 0.14 eV higher. Among the states within 0.1 eV of the edge, that vertical distance falls to about 0.10 eV.", "Holes, whose edge lies at the zone-boundary point k = (0, 0.5, 0): 8.86 mₑ along b, 610 along a and 29000 normal to the ab plane, with a harmonic mean of 26.2. Their density-of-states mass, with all bands and valleys, is 20.8 mₑ. At the edge's own wavevector, the next band of its spin lies 1.35 eV lower. Among the states within 0.1 eV of the edge, that vertical distance falls to about 1.28 eV.", "HSE06 puts the conduction bottom at zone-boundary point k = (0, 0.5, 0), so the electrons' masses may differ from these.", "The gap of these bands, 0.74 eV, is well under HSE06's, 1.27, but HSE06 can overstate the gaps of such compounds, so either may be the nearer."], "on_the_method": {"known_error": "We have no test on magnets or on bands as narrow as its electrons' and holes', whose masses depend strongly on the functional and the U, and whose real carriers often hop as small polarons."}}, "run_times": {"this_property": ["r²SCAN+U single point with band energies, 5 runs (25 atoms, 144 k-points, spin-polarised): from 93 s (bands at 1 k-point) to 4.8 min (bands at 320 k-points) on 16 vCPUs (Intel Xeon), summing to 13 min.", "BoltzTraP2, band interpolation and Boltzmann transport (25 atoms, 10 bands, 307 irreducible k-points): 4 s on 4 vCPUs (AMD EPYC).", "Together these used 3.4 vCPU-hours."]}}